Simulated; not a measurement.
{"formula": "TlCdO(PO4)", "space_group": "C2/c", "property": "band gap", "method": {"name": "HSE06, without phonons or spin–orbit coupling, but for the values that name the coupling", "program": "dft", "known_error": "In our tests on 31 oxides and halides of Zn, Cd, Ga, In, Ge, Sn or Sb, HSE06's gap was nearly always narrower than the measured one, by 0.55 eV on average."}, "notes": ["The change that spin–orbit coupling makes to the gap is from HSE06 made self-consistent with it.", "Coordinates of k are in the reciprocal axes of the conventional cell."], "values": {"band_gap_eV": 2.74, "gap_type": "indirect", "valence_top_at": "zone-boundary point k = (0, 1, 0)", "conduction_bottom_at": "Γ", "least_direct_gap_eV": 3.01, "least_direct_gap_at": "Γ", "band_gap_with_spin_orbit_eV": 2.72, "least_direct_gap_with_spin_orbit_eV": 3.01}, "structure": {"cell": {"a": 7.022, "b": 8.961, "c": 7.18, "beta": 111.07}, "sites": [["Tl", "4a", 0, 0, 0], ["Cd", "4e", 0, 0.343, 0.25], ["P", "4e", 0, 0.6689, 0.25], ["O", "4e", 0, 0.108, 0.25], ["O", "8f", 0.1171, 0.233, 0.6501], ["O", "8f", 0.1461, 0.4381, 0.9086]], "relaxed_in": "r²SCAN", "starting_structure": "a calculated one from the Alexandria database"}, "ground_state": {"method": "r²SCAN", "program": "dft", "energy_above_hull_meV_per_atom": 43, "band_gap_eV": 1.7, "band_gap_with_spin_orbit_eV": 1.69, "magnetic_order": "none"}, "run_times": {"this_property": ["HSE06 single point with band energies, 2 runs (16 atoms): 13 s (18 k-points, bands at 1 k-point) and 29 s (45 k-points, bands at 5 k-points) on 16 vCPUs (Intel Xeon).", "HSE06+SOC single point with band energies (16 atoms, 18 k-points, bands at 1 k-point): 1.9 min on 16 vCPUs (Intel Xeon).", "Together these used 42 vCPU-minutes."]}}